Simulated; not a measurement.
{"formula": "Sc2Cr2Si2C", "space_group": "C2/m", "property": "magnetic ground state among collinear orders", "method": {"name": "r²SCAN", "program": "dft", "known_error": "On metals of V to Ni other than oxides and halides in our tests, it told rightly whether a magnet has a net moment or is an antiferromagnet in 82 of 96, made strong magnets' net moments 14% too large on average, and gave moments to 13 of 22 that have no magnetic order. Its competing phases and elements may have used any of our builds. Put on one zero, their energies agreed within 0.13 meV per atom in nine of ten, but about one magnetic run in fifty ended in another state."}, "notes": ["The moments are spins alone, and a site's is that within a sphere whose radius is about 0.4 of its atom's shortest bond.", "Plain r²SCAN's moments in the antiferromagnetic metals that we tested were about right where the measured ones are large, but 1 to 2 μB too high where those are about 2 μB or less. Plain r²SCAN also gives moments, small or large, to many metals that have no magnetic order."], "caution": "Some of these results are doubtful; see the notes after them.", "structure": {"cell": {"a": 10.349, "b": 3.571, "c": 6.68, "beta": 124.7}, "sites": [["Sc", "4i", 0.4311, 0, 0.7169], ["Cr", "4i", 0.2068, 0, 0.079], ["Si", "4i", 0.1356, 0, 0.6605], ["C", "2a", 0, 0, 0]], "relaxed_in": "r²SCAN", "starting_structure": "a calculated one from the Open Quantum Materials Database"}, "values": {"magnetic_order": "antiferromagnetic", "kind_of_order_is_decided_in_this_method": true, "net_moment_μB_per_formula_unit": 0.0, "site_moments_μB": {"Cr": [1.3, -1.3], "Si": [0.03, -0.03]}, "list_of_orders": [{"order": "the ground state's order (spins opposed in all of the Cr–Cr pairs at 2.49 Å and all at 3.78 Å)", "energy_meV_per_magnetic_atom": -32}, {"order": "spins opposed in all of the Cr–Cr pairs at 2.49 Å and none at 3.78 Å", "energy_meV_per_magnetic_atom": -19.8}, {"order": "no moments", "energy_meV_per_magnetic_atom": 0}]}, "ground_state": {"method": "r²SCAN", "program": "dft", "energy_above_hull_meV_per_atom": 0}, "notes_on_the_results": {"notes": ["By their coarse meshes of k-points, the list's energies can be several meV off.", "Spins are opposed in all of the Cr–Cr pairs at 2.49 Å and in none at 3.57 Å. The spins form alternating (1 0 −1) layers, 1.7 Å apart.", "This is the lowest state found from 22 collinear starts. The list's distances and energies, per Cr, are from rougher runs with fewer k-points, on one structure close to the final one. With the two compared states relaxed and with the full k-points, this state lies 7.3 meV per Cr below the state without moments."]}}